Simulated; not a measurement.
{"material": "Pt on ZnO(0001)", "family": "contacts to zinc oxide and gallium oxide", "design": {"semiconductor": "ZnO", "face": "(0001)", "contact": "Pt"}, "name": "Pt on ZnO(0001)", "semiconductor": "ZnO", "semiconductor_face": "(0001)", "contact": "Pt", "contact_structure": "fcc", "contact_space_group": "Fm-3m", "spin": "none, so any magnetic order is left out", "terminating_element": null, "segregated_element": null, "method": "Periodic cells of alternating semiconductor and contact, each with two interfaces and its own orientation of the contact, which takes the strain. The learned potential PET-MAD chose each cell's endings and arrangement. Our DFT code then relaxed all but the semiconductor's middle in r²SCAN (PAW, 480 eV). A barrier joins r²SCAN's Fermi level to the bulk's HSE06 band edges through the electrostatic potential in that middle, with spin–orbit coupling in the valence edge. It is the named face's, and the interface energy is the mean of that face's and the opposite one's. The interface energy is against the bulk semiconductor and the strained contact, whose strain energy is the learned potential's, at the chemical potentials given, and against the pure element for any added atoms. A relaxation has settled once its forces are under 0.12 eV/Å and the next step promises under 0.03 eV, or once they are under 0.35 eV/Å and two steps have gained under 0.03 eV.", "check_against_measurements": {"summary": "This method failed its comparison with measurements on such contacts. Against published electron barriers of 28 contacts on ZnO and β-Ga₂O₃, it was 0.57 eV off (root mean square), and 0.28 eV too low on average. The difference between two contacts was 0.75 eV off, which is worse than the 0.25 eV of predicting none, as it makes barriers vary with the metal far more than measured ones do. Compounds and interface energies are unchecked. That comparison came before the search was made to favour stoichiometric faces, and a rerun of most of its cases was still worse than predicting none. The calculated gaps of ZnO and β-Ga₂O₃ are only 2.50 and 4.19 eV, against a measured 3.35 (as quoted in Allen's thesis, University of Canterbury, 2008) and 4.88 (as quoted by Mock et al., Physical Review B 96, 245205, 2017), so hole barriers are probably too low. So these values are this method's, and aren't known to be a real contact's.", "properties": {}}, "notes": ["on this polar face the barrier is rough, as the potential's slope in the semiconductor's middle is followed in a straight line to the face", "every interface is clean and at 0 K; the search lets the outer 3 to 4 Å of each crystal mix, which for a reactive metal can take up most or all of the contact, as that may be only 11 Å thick", "the search is short and can miss the lowest arrangement, and the barriers have no image lowering or band bending", "the k-mesh is shifted to leave out the zone's centre, so states at a band's very edge aren't sampled; a negative barrier means that the Fermi level lies in the band, and its size is rough", "VASP supplied the band edges' small steps from the k-mesh to the true extrema, and the spin–orbit shift", "the search could add or remove outer atoms, so the element that meets the contact needn't be the one that usually ends this face"], "electron_barrier_eV": 1.0, "hole_barrier_eV": 1.5, "hse06_band_gap_eV": 2.5, "interface_energy_J_per_m2": 1.4, "values_are": "means over the cells", "cells_without_a_result": 0, "barrier_standard_error_eV": 0.16, "barrier_standard_error_is": "from the 0.27 eV by which such a contact's cells usually scatter", "chemical_potentials_against_the_elements_eV": {"Zn": -1.64, "O": -1.64, "Pt": 0.0}, "cells": [{"contact_face": "(111)", "contact_strains_percent": [0.7, 0.7], "area_angstrom2": 27.3, "formula": "O24Pt24Zn26", "electron_barrier_eV": 0.95, "hole_barrier_eV": 1.55, "interface_energy_J_per_m2": 1.31, "rough_electron_barrier_at_the_opposite_face_eV": 0.7, "k_mesh": [6, 6, 1], "largest_force_eV_per_angstrom": 0.023, "relaxation_settled": true, "thickest_mixed_layer_angstrom": 0.0, "contact_atoms": 24, "contact_atoms_over_3.6_angstrom_from_the_semiconductors": 17, "structure_from_the_learned_potential": {"lattice_angstrom": [[0.0, 5.61, 0.0], [-4.858, -2.805, 0.0], [2.422, 1.366, 36.568]], "species": ["Pt", "Pt", "Pt", "Pt", "Pt", "Pt", "Pt", "Pt", "Zn", "Zn", "O", "O", "O", "Zn", "Zn", "Zn", "O", "O", "O", "Zn", "Zn", "Zn", "O", "O", "O", "Zn", "Zn", "Zn", "O", "O", "O", "Zn", "Zn", "Zn", "O", "O", "O", "Zn", "Zn", "Zn", "O", "O", "O", "Zn", "Zn", "Zn", "O", "O", "O", "Zn", "Zn", "Zn", "O", "O", "O", "Zn", "Zn", "Zn", "Pt", "Pt", "Pt", "Pt", "Pt", "Pt", "Pt", "Pt", "Pt", "Pt", "Pt", "Pt", "Pt", "Pt", "Pt", "Pt"], "cartesian_positions_angstrom": [[-2.424, 0.476, -14.308], [-2.423, 3.278, -14.31], [-4.851, 1.877, -14.31], [-4.852, -0.928, -14.31], [-3.231, 1.875, -12.038], [-3.234, -0.929, -11.966], [-0.801, 0.473, -11.966], [-0.802, 3.276, -11.967], [-1.613, 4.68, -10.011], [-4.852, -0.932, -10.005], [-1.619, 4.676, -8.136], [-4.857, -0.934, -8.132], [-3.238, 1.871, -8.111], [-1.674, 2.775, -7.51], [-3.237, 0.063, -7.509], [-4.804, 2.773, -7.509], [-3.238, -0.007, -5.53], [-0.006, 0.004, -5.53], [-1.612, 2.81, -5.531], [-0.0, 1.87, -4.904], [-1.619, 4.674, -4.904], [-3.239, 1.87, -4.912], [0.0, 1.87, -2.929], [-1.619, 4.675, -2.929], [-3.239, 1.87, -2.929], [-3.239, 0.0, -2.296], [0.0, 0.0, -2.296], [-1.619, 2.805, -2.296], [-3.239, 0.0, -0.316], [0.0, 0.0, -0.316], [-1.619, 2.805, -0.316], [0.0, 1.87, 0.316], [-1.619, 4.675, 0.316], [-3.239, 1.87, 0.316], [0.0, 1.87, 2.296], [-1.619, 4.675, 2.296], [-3.239, 1.87, 2.296], [-3.239, 0.0, 2.929], [0.0, 0.0, 2.929], [-1.619, 2.805, 2.929], [-3.237, -0.003, 4.905], [-0.005, -0.003, 4.905], [-1.621, 2.808, 4.905], [-0.002, 1.868, 5.528], [-1.621, 4.673, 5.551], [-3.241, 1.868, 5.528], [-0.003, 1.867, 7.504], [-3.242, 1.867, 7.503], [-1.622, -0.938, 7.531], [-4.85, -2.802, 8.141], [-1.623, 2.788, 8.14], [-3.254, 0.004, 8.14], [-4.842, 2.809, 10.12], [-3.259, 0.006, 10.118], [-1.624, 2.78, 10.118], [-1.622, -0.941, 10.676], [-0.004, 1.864, 10.864], [-3.243, 1.862, 10.867], [-4.07, 0.456, 13.133], [-1.628, 1.833, 13.132], [-4.042, 3.26, 13.136], [-1.627, 4.652, 13.222], [-0.009, 1.85, 15.46], [-2.44, 0.454, 15.476], [-0.004, 4.654, 15.483], [-2.444, 3.249, 15.484], [-3.251, -0.957, 17.737], [-0.814, 0.444, 17.736], [-3.25, 1.849, 17.737], [-0.822, 3.247, 17.728], [-4.055, 3.246, 20.018], [-1.626, 4.648, 19.982], [-4.055, 0.441, 19.978], [-1.626, 1.842, 19.978]]}, "structure_relaxed_in_r2scan": {"lattice_angstrom": [[0.0, 5.61, 0.0], [-4.858, -2.805, 0.0], [2.383, 1.312, 36.523]], "species": ["Pt", "Pt", "Pt", "Pt", "Pt", "Pt", "Pt", "Pt", "Zn", "Zn", "O", "O", "O", "Zn", "Zn", "Zn", "O", "O", "O", "Zn", "Zn", "Zn", "O", "O", "O", "Zn", "Zn", "Zn", "O", "O", "O", "Zn", "Zn", "Zn", "O", "O", "O", "Zn", "Zn", "Zn", "O", "O", "O", "Zn", "Zn", "Zn", "O", "O", "O", "Zn", "Zn", "Zn", "O", "O", "O", "Zn", "Zn", "Zn", "Pt", "Pt", "Pt", "Pt", "Pt", "Pt", "Pt", "Pt", "Pt", "Pt", "Pt", "Pt", "Pt", "Pt", "Pt", "Pt"], "cartesian_positions_angstrom": [[-2.424, 0.476, -14.298], [-2.423, 3.279, -14.296], [-4.852, 1.878, -14.298], [-4.853, -0.93, -14.295], [-3.237, 1.869, -12.043], [-3.241, -0.936, -11.96], [-0.807, 0.467, -11.967], [-0.806, 3.267, -11.963], [-1.617, 4.673, -10.018], [-4.858, -0.937, -10.013], [-1.618, 4.675, -8.146], [-4.857, -0.935, -8.141], [-3.238, 1.87, -8.12], [-1.675, 2.773, -7.51], [-3.237, 0.065, -7.51], [-4.801, 2.772, -7.51], [-3.238, -0.008, -5.534], [-0.006, 0.004, -5.534], [-1.612, 2.809, -5.534], [0.001, 1.87, -4.903], [-1.619, 4.675, -4.902], [-3.238, 1.87, -4.91], [0.0, 1.87, -2.929], [-1.619, 4.675, -2.929], [-3.239, 1.87, -2.929], [-3.239, 0.0, -2.296], [0.0, 0.0, -2.296], [-1.619, 2.805, -2.296], [-3.239, 0.0, -0.316], [0.0, 0.0, -0.316], [-1.619, 2.805, -0.316], [0.0, 1.87, 0.316], [-1.619, 4.675, 0.316], [-3.239, 1.87, 0.316], [0.0, 1.87, 2.296], [-1.619, 4.675, 2.296], [-3.239, 1.87, 2.296], [-3.239, 0.0, 2.929], [0.0, 0.0, 2.929], [-1.619, 2.805, 2.929], [-3.235, -0.004, 4.905], [-0.005, -0.004, 4.905], [-1.62, 2.808, 4.905], [-0.0, 1.868, 5.528], [-1.62, 4.673, 5.554], [-3.239, 1.868, 5.527], [-0.0, 1.866, 7.501], [-3.239, 1.866, 7.5], [-1.62, -0.938, 7.536], [-4.843, -2.8, 8.145], [-1.62, 2.784, 8.144], [-3.254, 0.005, 8.145], [-4.835, 2.812, 10.117], [-3.257, 0.008, 10.119], [-1.619, 2.776, 10.116], [-1.617, -0.939, 10.662], [0.002, 1.866, 10.894], [-3.237, 1.867, 10.898], [-4.053, 0.475, 13.144], [-1.606, 1.86, 13.141], [-4.03, 3.279, 13.146], [-1.612, 4.674, 13.215], [0.003, 1.863, 15.459], [-2.43, 0.467, 15.472], [0.013, 4.668, 15.478], [-2.43, 3.259, 15.479], [-3.25, -0.962, 17.725], [-0.809, 0.443, 17.728], [-3.248, 1.848, 17.736], [-0.82, 3.246, 17.721], [-4.076, 3.213, 20.001], [-1.648, 4.616, 19.956], [-4.077, 0.406, 19.954], [-1.647, 1.807, 19.958]]}}, {"contact_face": "(100)", "contact_strains_percent": [0.7, -3.1], "area_angstrom2": 45.4, "formula": "O45Pt42Zn49", "electron_barrier_eV": 1.26, "hole_barrier_eV": 1.24, "interface_energy_J_per_m2": 1.31, "rough_electron_barrier_at_the_opposite_face_eV": 0.2, "k_mesh": [6, 4, 1], "largest_force_eV_per_angstrom": 0.056, "relaxation_settled": true, "thickest_mixed_layer_angstrom": 0.0, "contact_atoms": 42, "contact_atoms_over_3.6_angstrom_from_the_semiconductors": 30, "structure_from_the_learned_potential": {"lattice_angstrom": [[0.0, 5.61, 0.0], [-8.097, -2.805, 0.0], [-3.787, -3.733, 39.444]], "species": ["Pt", "Pt", "Pt", "Pt", "Pt", "Pt", "Pt", "Pt", "Pt", "Pt", "Pt", "Pt", "Zn", "Zn", "Zn", "Zn", "O", "O", "O", "O", "O", "Zn", "Zn", "Zn", "Zn", "Zn", "O", "O", "O", "O", "O", "Zn", "Zn", "Zn", "Zn", "Zn", "O", "O", "O", "O", "O", "Zn", "Zn", "Zn", "Zn", "Zn", "O", "O", "O", "O", "O", "Zn", "Zn", "Zn", "Zn", "Zn", "O", "O", "O", "O", "O", "Zn", "Zn", "Zn", "Zn", "Zn", "O", "O", "O", "O", "O", "Zn", "Zn", "Zn", "Zn", "Zn", "O", "O", "O", "O", "O", "Zn", "Zn", "Zn", "Zn", "Zn", "O", "O", "O", "O", "O", "Zn", "Zn", "Zn", "Zn", "Zn", "O", "O", "O", "O", "O", "Zn", "Zn", "Zn", "Zn", "Zn", "Pt", "Pt", "Pt", "Pt", "Pt", "Pt", "Pt", "Pt", "Pt", "Pt", "Pt", "Pt", "Pt", "Pt", "Pt", "Pt", "Pt", "Pt", "Pt", "Pt", "Pt", "Pt", "Pt", "Pt", "Pt", "Pt", "Pt", "Pt", "Pt", "Pt"], "cartesian_positions_angstrom": [[-5.91, 0.035, -16.36], [-5.915, 2.841, -16.355], [-0.554, 2.84, -16.356], [-0.56, 0.034, -16.36], [-3.235, 0.037, -16.322], [-3.235, 2.842, -16.294], [-7.285, -1.369, -14.414], [-7.284, 1.436, -14.416], [-4.602, 1.468, -14.233], [-4.6, -1.385, -14.23], [-1.87, 1.469, -14.234], [-1.871, 4.224, -14.23], [-6.153, 0.03, -12.643], [-0.318, 0.03, -12.642], [-3.234, 0.061, -12.579], [-3.24, 2.873, -12.379], [-4.703, 2.792, -10.801], [-0.015, 0.003, -10.75], [-6.461, 0.003, -10.75], [-1.775, 2.791, -10.8], [-3.239, -0.022, -10.656], [-6.392, 1.934, -10.233], [-0.086, 1.935, -10.233], [-1.607, 4.606, -10.093], [-4.871, -1.004, -10.094], [-3.239, 1.798, -9.911], [-6.465, 1.892, -8.234], [-8.107, -0.913, -8.234], [-4.867, -0.944, -8.13], [-1.608, 4.666, -8.13], [-3.238, 1.85, -7.995], [-8.076, -2.778, -7.566], [-6.497, 0.027, -7.566], [-1.586, 2.803, -7.475], [-4.892, 2.803, -7.474], [-3.238, -0.054, -7.462], [-6.484, 0.008, -5.58], [-3.239, -0.01, -5.501], [-4.87, 2.807, -5.513], [0.007, 0.008, -5.58], [-1.607, 2.807, -5.514], [0.014, 1.864, -4.903], [-4.877, -0.928, -4.9], [-6.492, 1.863, -4.903], [-1.601, 4.682, -4.9], [-3.239, 1.872, -4.904], [0.0, 1.87, -2.929], [-4.858, -0.935, -2.929], [-6.478, 1.87, -2.929], [-1.619, 4.675, -2.929], [-3.239, 1.87, -2.929], [-6.478, 0.0, -2.296], [-3.239, 0.0, -2.296], [-4.858, 2.805, -2.296], [0.0, 0.0, -2.296], [-1.619, 2.805, -2.296], [-6.478, 0.0, -0.316], [-3.239, 0.0, -0.316], [-4.858, 2.805, -0.316], [0.0, 0.0, -0.316], [-1.619, 2.805, -0.316], [0.0, 1.87, 0.316], [-4.858, -0.935, 0.316], [-6.478, 1.87, 0.316], [-1.619, 4.675, 0.316], [-3.239, 1.87, 0.316], [0.0, 1.87, 2.296], [-4.858, -0.935, 2.296], [-6.478, 1.87, 2.296], [-1.619, 4.675, 2.296], [-3.239, 1.87, 2.296], [-6.478, 0.0, 2.929], [-3.239, 0.0, 2.929], [-4.858, 2.805, 2.929], [0.0, 0.0, 2.929], [-1.619, 2.805, 2.929], [-6.479, -0.001, 4.904], [-3.24, 0.002, 4.903], [-4.858, 2.804, 4.904], [0.0, 0.001, 4.903], [-1.62, 2.802, 4.905], [-0.0, 1.868, 5.543], [-4.859, -0.936, 5.535], [-6.479, 1.869, 5.536], [-1.621, 4.674, 5.529], [-3.24, 1.868, 5.543], [-1.62, 4.676, 7.5], [-4.854, -0.936, 7.508], [-6.483, 1.868, 7.509], [-8.094, -0.939, 7.519], [-3.242, 1.866, 7.52], [-1.621, 2.811, 8.136], [-4.869, 2.805, 8.142], [-6.47, -0.0, 8.143], [-0.007, 5.601, 8.147], [-3.236, -0.009, 8.147], [-1.619, 2.811, 10.107], [-4.876, 2.8, 10.115], [-6.46, -0.007, 10.118], [-0.014, 5.59, 10.124], [-3.227, -0.02, 10.124], [-3.249, 1.876, 10.763], [-8.087, -0.93, 10.768], [-6.507, 1.86, 10.853], [-4.831, -0.946, 10.861], [-1.623, 4.661, 10.918], [-3.002, 3.413, 12.995], [-0.278, 3.409, 13.002], [-2.981, 0.594, 13.039], [-0.299, 0.591, 13.042], [-5.669, 0.573, 13.036], [-5.71, 3.379, 13.034], [-1.642, 1.967, 15.011], [-4.339, 1.956, 15.02], [-7.042, -0.85, 15.027], [-7.042, 1.951, 15.036], [-4.34, -0.852, 15.031], [-1.642, 4.764, 15.034], [-5.689, 0.519, 17.049], [-0.29, 3.327, 17.043], [-2.989, 3.328, 17.034], [-5.688, 3.323, 17.048], [-0.289, 0.528, 17.052], [-2.989, 0.53, 17.043], [-7.032, 1.911, 19.076], [-1.634, 4.72, 19.054], [-4.339, -0.893, 19.059], [-7.032, -0.893, 19.073], [-1.629, 1.917, 19.061], [-4.333, 1.913, 19.058], [-0.275, 0.512, 21.092], [-2.977, 0.509, 21.061], [-5.68, 0.505, 21.093], [-0.276, 3.312, 21.093], [-2.976, 3.315, 21.061], [-5.678, 3.315, 21.093]]}, "structure_relaxed_in_r2scan": {"lattice_angstrom": [[0.0, 5.61, 0.0], [-8.097, -2.805, 0.0], [-3.801, -3.721, 39.402]], "species": ["Pt", "Pt", "Pt", "Pt", "Pt", "Pt", "Pt", "Pt", "Pt", "Pt", "Pt", "Pt", "Zn", "Zn", "Zn", "Zn", "O", "O", "O", "O", "O", "Zn", "Zn", "Zn", "Zn", "Zn", "O", "O", "O", "O", "O", "Zn", "Zn", "Zn", "Zn", "Zn", "O", "O", "O", "O", "O", "Zn", "Zn", "Zn", "Zn", "Zn", "O", "O", "O", "O", "O", "Zn", "Zn", "Zn", "Zn", "Zn", "O", "O", "O", "O", "O", "Zn", "Zn", "Zn", "Zn", "Zn", "O", "O", "O", "O", "O", "Zn", "Zn", "Zn", "Zn", "Zn", "O", "O", "O", "O", "O", "Zn", "Zn", "Zn", "Zn", "Zn", "O", "O", "O", "O", "O", "Zn", "Zn", "Zn", "Zn", "Zn", "O", "O", "O", "O", "O", "Zn", "Zn", "Zn", "Zn", "Zn", "Pt", "Pt", "Pt", "Pt", "Pt", "Pt", "Pt", "Pt", "Pt", "Pt", "Pt", "Pt", "Pt", "Pt", "Pt", "Pt", "Pt", "Pt", "Pt", "Pt", "Pt", "Pt", "Pt", "Pt", "Pt", "Pt", "Pt", "Pt", "Pt", "Pt"], "cartesian_positions_angstrom": [[-5.909, 0.037, -16.354], [-5.909, 2.841, -16.352], [-0.565, 2.837, -16.352], [-0.565, 0.031, -16.354], [-3.237, 0.038, -16.306], [-3.237, 2.842, -16.286], [-7.286, -1.372, -14.414], [-7.285, 1.432, -14.416], [-4.608, 1.474, -14.228], [-4.605, -1.386, -14.226], [-1.868, 1.47, -14.229], [-1.869, 4.219, -14.226], [-6.154, 0.024, -12.648], [-0.32, 0.021, -12.65], [-3.237, 0.058, -12.596], [-3.238, 2.868, -12.394], [-4.695, 2.791, -10.787], [-0.018, 0.004, -10.751], [-6.459, 0.005, -10.75], [-1.782, 2.791, -10.787], [-3.238, -0.021, -10.661], [-6.387, 1.94, -10.246], [-0.089, 1.939, -10.247], [-1.608, 4.605, -10.092], [-4.868, -1.004, -10.092], [-3.238, 1.795, -9.905], [-6.466, 1.892, -8.236], [-8.108, -0.913, -8.237], [-4.867, -0.942, -8.124], [-1.61, 4.667, -8.125], [-3.239, 1.848, -7.987], [-8.075, -2.776, -7.569], [-6.499, 0.029, -7.569], [-1.584, 2.802, -7.475], [-4.893, 2.802, -7.475], [-3.238, -0.053, -7.457], [-6.485, 0.008, -5.581], [-3.238, -0.012, -5.497], [-4.871, 2.806, -5.512], [0.008, 0.008, -5.581], [-1.606, 2.806, -5.512], [0.015, 1.864, -4.902], [-4.878, -0.928, -4.899], [-6.492, 1.864, -4.902], [-1.599, 4.682, -4.899], [-3.238, 1.873, -4.903], [0.0, 1.87, -2.929], [-4.858, -0.935, -2.929], [-6.478, 1.87, -2.929], [-1.619, 4.675, -2.929], [-3.239, 1.87, -2.929], [-6.478, 0.0, -2.296], [-3.239, 0.0, -2.296], [-4.858, 2.805, -2.296], [0.0, 0.0, -2.296], [-1.619, 2.805, -2.296], [-6.478, 0.0, -0.316], [-3.239, 0.0, -0.316], [-4.858, 2.805, -0.316], [0.0, 0.0, -0.316], [-1.619, 2.805, -0.316], [0.0, 1.87, 0.316], [-4.858, -0.935, 0.316], [-6.478, 1.87, 0.316], [-1.619, 4.675, 0.316], [-3.239, 1.87, 0.316], [0.0, 1.87, 2.296], [-4.858, -0.935, 2.296], [-6.478, 1.87, 2.296], [-1.619, 4.675, 2.296], [-3.239, 1.87, 2.296], [-6.478, 0.0, 2.929], [-3.239, 0.0, 2.929], [-4.858, 2.805, 2.929], [0.0, 0.0, 2.929], [-1.619, 2.805, 2.929], [-6.478, -0.003, 4.899], [-3.24, -0.001, 4.896], [-4.858, 2.802, 4.899], [0.001, -0.001, 4.896], [-1.62, 2.801, 4.9], [0.001, 1.866, 5.542], [-4.857, -0.937, 5.536], [-6.479, 1.868, 5.537], [-1.62, 4.674, 5.531], [-3.24, 1.866, 5.543], [-1.62, 4.675, 7.496], [-4.853, -0.94, 7.504], [-6.485, 1.865, 7.505], [-8.093, -0.945, 7.512], [-3.244, 1.861, 7.512], [-1.619, 2.808, 8.132], [-4.868, 2.802, 8.146], [-6.469, -0.004, 8.147], [-0.007, 5.598, 8.161], [-3.234, -0.012, 8.16], [-1.618, 2.798, 10.09], [-4.87, 2.787, 10.108], [-6.465, -0.019, 10.109], [-0.01, 5.581, 10.129], [-3.232, -0.028, 10.128], [-3.24, 1.873, 10.782], [-8.093, -0.934, 10.786], [-6.494, 1.85, 10.867], [-4.842, -0.956, 10.873], [-1.622, 4.644, 10.929], [-2.995, 3.397, 13.017], [-0.276, 3.392, 13.024], [-2.98, 0.572, 13.062], [-0.292, 0.57, 13.066], [-5.671, 0.553, 13.06], [-5.702, 3.359, 13.06], [-1.637, 1.969, 15.033], [-4.328, 1.957, 15.046], [-7.041, -0.85, 15.049], [-7.031, 1.95, 15.059], [-4.338, -0.854, 15.056], [-1.638, 4.763, 15.058], [-5.687, 0.534, 17.055], [-0.286, 3.34, 17.049], [-2.984, 3.342, 17.048], [-5.685, 3.337, 17.055], [-0.285, 0.538, 17.057], [-2.985, 0.542, 17.052], [-7.035, 1.926, 19.058], [-1.638, 4.736, 19.044], [-4.34, -0.878, 19.048], [-7.035, -0.878, 19.056], [-1.632, 1.933, 19.054], [-4.334, 1.928, 19.05], [-0.282, 0.528, 21.057], [-2.987, 0.522, 21.044], [-5.692, 0.515, 21.058], [-0.282, 3.328, 21.059], [-2.986, 3.327, 21.043], [-5.692, 3.325, 21.058]]}}, {"contact_face": "(110)", "contact_strains_percent": [2.8, 0.7], "area_angstrom2": 45.4, "formula": "O45Pt35Zn46", "electron_barrier_eV": 0.8, "hole_barrier_eV": 1.7, "interface_energy_J_per_m2": 1.58, "rough_electron_barrier_at_the_opposite_face_eV": 0.79, "k_mesh": [6, 4, 1], "largest_force_eV_per_angstrom": 0.076, "relaxation_settled": true, "thickest_mixed_layer_angstrom": 0.0, "contact_atoms": 35, "contact_atoms_over_3.6_angstrom_from_the_semiconductors": 20, "structure_from_the_learned_potential": {"lattice_angstrom": [[0.0, 5.61, 0.0], [-8.097, -2.805, 0.0], [2.035, 0.473, 36.248]], "species": ["Pt", "Pt", "Pt", "Pt", "Pt", "Pt", "Pt", "Pt", "Pt", "Pt", "Pt", "Zn", "O", "O", "O", "O", "O", "Zn", "Zn", "Zn", "Zn", "Zn", "O", "O", "O", "O", "O", "Zn", "Zn", "Zn", "Zn", "Zn", "O", "O", "O", "O", "O", "Zn", "Zn", "Zn", "Zn", "Zn", "O", "O", "O", "O", "O", "Zn", "Zn", "Zn", "Zn", "Zn", "O", "O", "O", "O", "O", "Zn", "Zn", "Zn", "Zn", "Zn", "O", "O", "O", "O", "O", "Zn", "Zn", "Zn", "Zn", "Zn", "O", "O", "O", "O", "O", "Zn", "Zn", "Zn", "Zn", "Zn", "O", "O", "O", "O", "O", "Zn", "Zn", "Zn", "Zn", "Zn", "O", "O", "O", "O", "O", "Zn", "Zn", "Zn", "Zn", "Zn", "Pt", "Pt", "Pt", "Pt", "Pt", "Pt", "Pt", "Pt", "Pt", "Pt", "Pt", "Pt", "Pt", "Pt", "Pt", "Pt", "Pt", "Pt", "Pt", "Pt", "Pt", "Pt", "Pt", "Pt"], "cartesian_positions_angstrom": [[-0.902, 0.064, -15.27], [-0.732, 2.868, -15.27], [-4.864, 2.864, -15.211], [-4.865, 0.058, -15.131], [-6.849, -1.34, -13.824], [-2.877, 4.27, -13.825], [-2.88, 1.438, -13.82], [-6.847, 1.439, -13.823], [-0.888, 2.839, -12.68], [-0.742, 0.034, -12.68], [-4.862, 2.849, -12.646], [-4.856, 0.07, -12.334], [-6.29, -0.006, -10.778], [-3.424, -0.006, -10.774], [-1.555, 2.815, -10.67], [-0.06, 0.009, -10.672], [-4.855, 2.81, -10.577], [-3.181, 1.829, -10.173], [-7.94, -0.898, -10.188], [-6.531, 1.829, -10.176], [-1.772, 4.713, -10.186], [-4.857, -0.984, -9.85], [-8.07, -0.917, -8.195], [-1.644, 4.693, -8.193], [-3.224, 1.868, -8.171], [-6.491, 1.868, -8.173], [-4.858, -0.946, -7.944], [-1.603, 2.819, -7.566], [-0.015, 0.014, -7.566], [-4.858, 2.739, -7.488], [-3.206, 0.026, -7.465], [-6.511, 0.027, -7.465], [-6.49, 0.007, -5.5], [-3.227, 0.007, -5.5], [-4.858, 2.792, -5.515], [-0.004, 0.004, -5.573], [-1.615, 2.809, -5.573], [-0.015, 1.862, -4.91], [-4.858, -0.937, -4.915], [-6.492, 1.881, -4.902], [-1.605, 4.667, -4.91], [-3.225, 1.882, -4.902], [0.0, 1.87, -2.929], [-4.858, -0.935, -2.929], [-6.478, 1.87, -2.929], [-1.619, 4.675, -2.929], [-3.239, 1.87, -2.929], [-6.478, 0.0, -2.296], [-3.239, 0.0, -2.296], [-4.858, 2.805, -2.296], [0.0, 0.0, -2.296], [-1.619, 2.805, -2.296], [-6.478, 0.0, -0.316], [-3.239, 0.0, -0.316], [-4.858, 2.805, -0.316], [0.0, 0.0, -0.316], [-1.619, 2.805, -0.316], [0.0, 1.87, 0.316], [-4.858, -0.935, 0.316], [-6.478, 1.87, 0.316], [-1.619, 4.675, 0.316], [-3.239, 1.87, 0.316], [0.0, 1.87, 2.296], [-4.858, -0.935, 2.296], [-6.478, 1.87, 2.296], [-1.619, 4.675, 2.296], [-3.239, 1.87, 2.296], [-6.478, 0.0, 2.929], [-3.239, 0.0, 2.929], [-4.858, 2.805, 2.929], [0.0, 0.0, 2.929], [-1.619, 2.805, 2.929], [-6.479, 0.005, 4.908], [-3.238, 0.005, 4.907], [-4.858, 2.8, 4.913], [0.001, -0.003, 4.911], [-1.622, 2.803, 4.911], [0.001, 1.869, 5.523], [-4.858, -0.935, 5.513], [-6.479, 1.869, 5.544], [-1.623, 4.674, 5.524], [-3.239, 1.868, 5.545], [-4.857, -0.933, 7.49], [-1.634, 4.674, 7.506], [-8.084, -0.936, 7.504], [-3.233, 1.867, 7.535], [-6.484, 1.869, 7.534], [-4.859, 2.822, 8.121], [-0.024, 0.003, 8.123], [-1.598, 2.808, 8.124], [-6.465, -0.014, 8.132], [-3.252, -0.014, 8.14], [-4.859, 2.829, 10.108], [-0.073, -0.008, 10.107], [-1.549, 2.798, 10.108], [-3.289, -0.026, 10.128], [-6.426, -0.028, 10.117], [-6.488, 1.877, 10.652], [-3.232, 1.88, 10.659], [0.018, 1.841, 10.844], [-1.636, 4.643, 10.851], [-4.86, -0.986, 10.995], [-6.886, 0.468, 12.821], [-2.833, 0.468, 12.831], [-6.857, 3.296, 12.819], [-2.86, 3.296, 12.824], [-0.793, 4.693, 13.992], [-0.826, 1.888, 13.995], [-4.863, -0.917, 14.0], [-4.862, 1.891, 14.05], [-6.896, 0.528, 15.475], [-2.832, 0.527, 15.477], [-6.888, -2.278, 15.502], [-2.834, 3.332, 15.503], [-0.815, 4.743, 16.868], [-4.862, -0.866, 16.861], [-0.809, 1.943, 16.867], [-4.863, 1.945, 16.879], [-2.836, 0.54, 18.2], [-6.874, 0.54, 18.218], [-2.832, 3.346, 18.245], [-6.897, -2.264, 18.237], [-4.833, 1.943, 19.601], [-0.834, 4.744, 19.602], [-4.833, -0.865, 19.601], [-0.831, 1.943, 19.601]]}, "structure_relaxed_in_r2scan": {"lattice_angstrom": [[0.0, 5.61, 0.0], [-8.097, -2.805, 0.0], [2.027, 0.469, 36.238]], "species": ["Pt", "Pt", "Pt", "Pt", "Pt", "Pt", "Pt", "Pt", "Pt", "Pt", "Pt", "Zn", "O", "O", "O", "O", "O", "Zn", "Zn", "Zn", "Zn", "Zn", "O", "O", "O", "O", "O", "Zn", "Zn", "Zn", "Zn", "Zn", "O", "O", "O", "O", "O", "Zn", "Zn", "Zn", "Zn", "Zn", "O", "O", "O", "O", "O", "Zn", "Zn", "Zn", "Zn", "Zn", "O", "O", "O", "O", "O", "Zn", "Zn", "Zn", "Zn", "Zn", "O", "O", "O", "O", "O", "Zn", "Zn", "Zn", "Zn", "Zn", "O", "O", "O", "O", "O", "Zn", "Zn", "Zn", "Zn", "Zn", "O", "O", "O", "O", "O", "Zn", "Zn", "Zn", "Zn", "Zn", "O", "O", "O", "O", "O", "Zn", "Zn", "Zn", "Zn", "Zn", "Pt", "Pt", "Pt", "Pt", "Pt", "Pt", "Pt", "Pt", "Pt", "Pt", "Pt", "Pt", "Pt", "Pt", "Pt", "Pt", "Pt", "Pt", "Pt", "Pt", "Pt", "Pt", "Pt", "Pt"], "cartesian_positions_angstrom": [[-0.886, 0.058, -15.282], [-0.743, 2.866, -15.283], [-4.863, 2.862, -15.251], [-4.864, 0.057, -15.193], [-6.84, -1.332, -13.837], [-2.882, 4.274, -13.842], [-2.888, 1.424, -13.83], [-6.842, 1.428, -13.835], [-0.896, 2.832, -12.68], [-0.733, 0.028, -12.681], [-4.862, 2.855, -12.682], [-4.86, 0.065, -12.363], [-6.29, -0.005, -10.747], [-3.428, -0.006, -10.745], [-1.556, 2.813, -10.669], [-0.064, 0.009, -10.666], [-4.859, 2.806, -10.595], [-3.188, 1.827, -10.168], [-7.94, -0.898, -10.186], [-6.531, 1.828, -10.169], [-1.776, 4.712, -10.186], [-4.859, -0.993, -9.852], [-8.071, -0.92, -8.184], [-1.646, 4.689, -8.184], [-3.225, 1.868, -8.159], [-6.492, 1.868, -8.16], [-4.859, -0.95, -7.94], [-1.603, 2.818, -7.562], [-0.017, 0.013, -7.564], [-4.859, 2.74, -7.483], [-3.209, 0.024, -7.466], [-6.508, 0.024, -7.465], [-6.49, 0.006, -5.498], [-3.226, 0.006, -5.498], [-4.858, 2.789, -5.509], [-0.005, 0.003, -5.568], [-1.615, 2.808, -5.568], [-0.014, 1.862, -4.909], [-4.858, -0.937, -4.915], [-6.493, 1.88, -4.901], [-1.606, 4.667, -4.909], [-3.224, 1.88, -4.901], [0.0, 1.87, -2.929], [-4.858, -0.935, -2.929], [-6.478, 1.87, -2.929], [-1.619, 4.675, -2.929], [-3.239, 1.87, -2.929], [-6.478, 0.0, -2.296], [-3.239, 0.0, -2.296], [-4.858, 2.805, -2.296], [0.0, 0.0, -2.296], [-1.619, 2.805, -2.296], [-6.478, 0.0, -0.316], [-3.239, 0.0, -0.316], [-4.858, 2.805, -0.316], [0.0, 0.0, -0.316], [-1.619, 2.805, -0.316], [0.0, 1.87, 0.316], [-4.858, -0.935, 0.316], [-6.478, 1.87, 0.316], [-1.619, 4.675, 0.316], [-3.239, 1.87, 0.316], [0.0, 1.87, 2.296], [-4.858, -0.935, 2.296], [-6.478, 1.87, 2.296], [-1.619, 4.675, 2.296], [-3.239, 1.87, 2.296], [-6.478, 0.0, 2.929], [-3.239, 0.0, 2.929], [-4.858, 2.805, 2.929], [0.0, 0.0, 2.929], [-1.619, 2.805, 2.929], [-6.478, 0.004, 4.9], [-3.237, 0.005, 4.899], [-4.857, 2.798, 4.906], [0.0, -0.004, 4.904], [-1.622, 2.802, 4.904], [0.002, 1.869, 5.524], [-4.856, -0.935, 5.514], [-6.479, 1.87, 5.544], [-1.623, 4.674, 5.529], [-3.237, 1.868, 5.549], [-4.853, -0.936, 7.48], [-1.638, 4.671, 7.5], [-8.082, -0.939, 7.494], [-3.23, 1.865, 7.528], [-6.486, 1.87, 7.522], [-4.858, 2.82, 8.128], [-0.027, 0.001, 8.132], [-1.593, 2.805, 8.134], [-6.461, -0.014, 8.135], [-3.254, -0.014, 8.156], [-4.857, 2.812, 10.098], [-0.088, -0.022, 10.101], [-1.532, 2.782, 10.102], [-3.297, -0.026, 10.13], [-6.411, -0.03, 10.099], [-6.494, 1.875, 10.68], [-3.221, 1.884, 10.694], [0.044, 1.84, 10.852], [-1.652, 4.637, 10.864], [-4.865, -0.997, 11.0], [-6.894, 0.505, 12.857], [-2.833, 0.504, 12.886], [-6.869, 3.324, 12.834], [-2.857, 3.324, 12.847], [-0.793, 4.716, 14.017], [-0.825, 1.911, 14.018], [-4.868, -0.898, 13.994], [-4.868, 1.908, 14.049], [-6.888, 0.523, 15.516], [-2.83, 0.525, 15.534], [-6.888, -2.279, 15.527], [-2.836, 3.332, 15.529], [-0.814, 4.731, 16.856], [-4.864, -0.872, 16.846], [-0.808, 1.937, 16.858], [-4.862, 1.944, 16.861], [-2.834, 0.534, 18.224], [-6.876, 0.531, 18.226], [-2.836, 3.339, 18.245], [-6.888, -2.268, 18.242], [-4.844, 1.94, 19.592], [-0.824, 4.735, 19.592], [-4.839, -0.873, 19.595], [-0.828, 1.94, 19.598]]}}], "notes_on_the_results": {"known_limit": "This design's search didn't favour stoichiometric faces.", "notes": ["the chemical potentials given are in the middle of the range that the two crystals allow; the search could add or remove atoms at those, as if from a reservoir, and the interface energy includes what that gained; had the two crystals been their only source, with pure elements left over, the same cells would give about 2.2 J/m², or less if those elements reacted in turn"]}, "run_times": ["structure search with the learned potential PET-MAD, 3 runs (74 to 136 atoms): 307 to 1,119 s each on 16 vCPUs (AMD EPYC).", "r²SCAN relaxation in our DFT code, 3 runs (74 to 136 atoms): 109 to 192 s each on 16 vCPUs (AMD EPYC, Intel Xeon).", "r²SCAN single point in our DFT code (74 atoms): 447 s on 16 vCPUs (Intel Xeon).", "r²SCAN single point in our DFT code, 2 runs (126 to 136 atoms): 183 to 312 s each on 16 vCPUs (AMD EPYC, Intel Xeon)."]}